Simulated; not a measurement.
{"formula": "Cd4TeSe3", "space_group": "Pmm2", "property": "point defect", "of": {"defect": "Te on Se's site", "site": ["Se", "2g", 0, 0.2585, 0.7789]}, "method": {"name": "r²SCAN+rVV10 supercell at one k-point, searched from several starting structures in PBEsol, corrected for its size, and set against HSE06's band edges", "program": "VASP 6.6.1, with our DFT code for the band edges and the permittivity, and pydefect 0.10.1 for the correction", "known_error": "This sort of defect wasn't checked systematically, but donors' levels deeper than 0.1 eV were 0.4 eV from measured ones on average, and anion vacancies' 0.6 eV; formation energies were 0.5 eV off for Schottky and Frenkel pairs, nearly all in halides, and a like calculation of neutral oxygen vacancies was 0.8 eV off."}, "notes": ["Charges from +2 to −2 were calculated, in a supercell of 48 atoms whose images lie 10.7 Å apart. There, at one mean-value k-point, away from Γ, VASP relaxed 18 defect structures with PBEsol, and then, with r²SCAN+rVV10, the best at each charge that the defect held. A relaxation stops, often at its first step in the second functional, once it is predicted to gain under 4 meV more in the first or 8 meV in the second, and that gain is counted. One that runs out of steps may have up to 50 meV left. The size correction (after Kumagai and Oba) uses a static permittivity of 10.1 to 10.2 by axis. Of two sites it is on the one that is lowest at a charge of 0, by 0.04 eV in PBEsol. Its other charges were started only there, and on another site its levels may differ.", "An electron that might trap itself beside it wasn't sought. Only the nearest neighbours are listed, so longer bonds may be left out.", "The remaining notes are on the crystal's structure and ground state.", "Without spin–orbit coupling, a narrow gap in r²SCAN+rVV10 of a compound of Sb, Te, Hg or Tl can be too wide as well as too narrow.", "With spin–orbit coupling a gap in r²SCAN+rVV10 is usually too narrow, so it needn't be nearer the real one than the gap without."], "caution": "Some of these results are doubtful; see the notes after them.", "values": {"host_band_gap_eV": 1.28, "stable_charges": [0], "transition_levels": [], "formation_energy_with_fermi_level_at_valence_band_top_eV": {"0": 0.01}, "formation_energy_with_fermi_level_in_mid_gap_eV": 0.01, "growth_for_these_energies": {"favours_the_defect": "most", "chemical_potentials_from_elements_at_0_K_eV": {"Te": -1.03, "Se": -1.45}, "in_equilibrium_with": ["the phases into which the crystal would decompose, in its place", "solid CdSe from the Materials Project", "solid CdTe from the Materials Project"]}}, "structure": {"cell": {"a": 4.391, "b": 8.786, "c": 6.187}, "sites": [["Cd", "1a", 0, 0, 0], ["Cd", "1b", 0, 0.5, 0.038], ["Cd", "2h", 0.5, 0.2616, 0.5377], ["Te", "1c", 0.5, 0, 0.2792], ["Se", "1d", 0.5, 0.5, 0.278], ["Se", "2g", 0, 0.2585, 0.7789]], "relaxed_in": "r²SCAN+rVV10", "starting_structure": "a calculated one from the Materials Project"}, "ground_state": {"method": "r²SCAN+rVV10", "program": "our DFT code", "energy_above_hull_meV_per_atom": 8, "magnetic_order": "none"}, "notes_on_the_results": {"notes": ["Aligned by the mean electrostatic potential, HSE06's valence-band top lies 0.23 eV below r²SCAN+rVV10's, and its conduction-band bottom 0.23 eV above r²SCAN+rVV10's, whose gap is 0.82 eV with the supercell's settings. These values leave out spin–orbit coupling, which narrows the ground state's gap by 0.12 eV. Unless it is said below, a deep level stays put while those edges move, so its depth changes by that edge's shift.", "The defect is neutral at every Fermi level, with no level in the gap.", "At a charge of 0, it has 4 Cd at 2.79 Å, where Se had 4 Cd at 2.66 Å.", "These energies put the crystal 8 meV per atom above its competing phases of other formulas, which is within the functional's error, so it is taken as level with them, which narrows the chemical potentials' range or fixes them.", "With the Fermi level at the valence-band top, the formation energy is 1.30 eV at a charge of +2. By these runs that charge is never stable, and in a larger cell the defect may not keep it."]}, "run_times": {"this_property": ["Our DFT code, r²SCAN single point, 2 runs (8 atoms): 9 s (54 k-points) and 18 s (144 k-points) on 4 vCPUs (Intel Xeon 6975P-C).", "Our DFT code, r²SCAN single point with band energies, 3 runs (8 atoms): from 12 s (96 k-points, bands at 4 k-points) to 24 s (108 k-points, bands at 4 k-points) on 4 vCPUs, summing to 55 s.", "Our DFT code, HSE06 single point (8 atoms, 90 k-points): 1.7 min on 16 vCPUs (AMD EPYC).", "Our DFT code, r²SCAN DFPT Γ-point phonons, permittivity and Born charges with their ground state (8 atoms, 96 k-points, 350-point k-mesh for the density and further k-points of its own for the field's response): 2.7 min on 16 vCPUs (Intel Xeon).", "pydefect, finite-size charge corrections, 14 runs: 2 to 3 s each on 4 vCPUs (AMD EPYC), summing to 31 s.", "Its runs, timed or not, include those on the perfect crystal, and any on an element, but not those behind its hull of competing phases."]}}